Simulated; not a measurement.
{"formula": "ZnF2", "space_group": "P4_2/mnm", "property": "an error bar on a formation energy", "method": {"name": "BEEF-vdW's ensemble, starting from the crystal as relaxed in r²SCAN", "program": "VASP 6.6.1", "settings": {"compare": "elements"}, "run_in": "BEEF-vdW", "as_run": ["Energies in BEEF-vdW, by VASP. Each spread is one standard deviation over its ensemble of functionals, with the structures and densities held.", "The crystal was relaxed again in BEEF-vdW, and its volume grew by 8.0%."], "by_quantity": ["formation energy: BEEF-vdW, with its ensemble's spread"], "in_general": "The crystal, its elements and competing phases are relaxed in BEEF-vdW, a trained functional with an ensemble of variants (Wellendorff et al., 2012). Of our 124 nonmagnetic compounds, 65% had a measured enthalpy within one spread. BEEF-vdW's formation enthalpies were 0.18 eV per atom too shallow for insulators, 0.12 for carbides, nitrides and borides, and about right for intermetallics. The spread misses errors that all variants share, as in NiO. VASP gives the energies, their parts, forces and stresses, and ASE makes the ensemble's members from the parts. Our own scripts step the structures to their minima, take differences between phases, and work out the members' spread and shares."}, "notes": ["Energies in BEEF-vdW, by VASP. Each spread is one standard deviation over its ensemble of functionals, with the structures and densities held.", "It wasn't set against any competing phase."], "values": {"formation_energy_in_BEEF-vdW_in_eV_per_atom": -2.413, "spread_of_the_formation_energy_over_BEEF-vdW's_ensemble_in_eV_per_atom": 0.245}, "structure": {"cell": {"a": 4.704, "c": 3.126}, "sites": [["Zn", "2a", 0, 0, 0], ["F", "4f", 0.3032, 0.3032, 0]], "relaxed_in": "r²SCAN", "starting_structure": "a measured one from the Crystallography Open Database"}, "notes_on_the_results": {"notes": ["The crystal was relaxed again in BEEF-vdW, and its volume grew by 8.0%.", "Formation energy: −2.413 eV per atom, with a spread of 0.245, from hcp Zn (space group P6_3/mmc) and F₂ molecules."], "on_the_method": {"uncertainty_of_the_calculation": {"formation energy": "0.24 eV per atom"}}}, "run_times": {"this_calculation": ["VASP, BEEF-vdW single point, 2 runs (6 atoms): 8 s (72 k-points, light settings) and 28 s (250 k-points) on 16 vCPUs.", "The learned potential PET-OMat, finite-difference Hessian to precondition DFT's relaxation (6 atoms): 19 s on 4 vCPUs (AMD EPYC).", "VASP, BEEF-vdW relaxation (6 atoms, 72 k-points, 4 steps): 49 s on 16 vCPUs (AMD EPYC).", "VASP, BEEF-vdW single point with its error ensemble, 3 runs: from 28 s (6 atoms, 250 k-points) to 3.0 min (2 atoms, 1 k-point) on 16 vCPUs, summing to 3.9 min.", "Together these used 87 vCPU-minutes."]}}